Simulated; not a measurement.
{"formula": "CaAl2Te4", "space_group": "P4/nbm", "property": "lattice thermal conductivity", "of": {"temperature_K": 600}, "method": {"name": "the phonons' Boltzmann equation with three-phonon, four-phonon and isotope scattering, and wave-like tunnelling between branches, on forces from r²SCAN+rVV10", "program": "The DFT code, phono3py 4.13 and FourPhonon 1.3, with our own scripts for the force constants", "known_error": "In our test of r²SCAN near 300 K on 7 crystals with such strongly damped phonons, it was typically a factor of 1.4 from the measured value, and mostly too low."}, "notes": ["The crystal is taken as perfectly ordered, and any mixing of its elements on one kind of site, as in a solid solution, would usually lower the conductivity, and greatly if their masses differ widely.", "The conductivity is a mean over directions, for the perfect lattice as it is at 0 K, whether or not that survives to this temperature.", "The force constants were fitted to the forces in 72 randomly displaced supercells, with Born charges found by perturbation theory with r²SCAN.", "The strongest bonds set the cubic forces' share, which says little of a loosely held atom.", "The carriers' medians are weighted by the heat that each mode carries, and that of the free path needn't be the product of the other two. These medians follow whichever modes still carry the heat, so more scattering can raise them.", "The carriers' speed along a direction is only its part that way, and the figures that name no direction are of the mean.", "Branches are counted from the lowest at each wavevector.", "The phonons' mesh has 729 wavevectors, and a listed mode's share of the heat is that of all its equivalent wavevectors together. The modes nearest Γ also stand for the longer waves that the mesh misses, so their shares, and those of the lowest frequencies, depend on the mesh. The four-phonon rates are sampled at random, so the lifetime and share of a mode that is scattered mostly that way can be far off.", "Tunnelling between branches is in the conductivity, and is left out of the shares of the heat and of the medians.", "Wavevectors q are in the reciprocal axes of the conventional cell.", "The values leave out spin–orbit coupling.", "The remaining notes are on the crystal's structure and ground state.", "The gap in r²SCAN+rVV10 is typically 20 to 30% too narrow, by our tests.", "With spin–orbit coupling a gap in r²SCAN+rVV10 is usually too narrow, so it needn't be nearer the real one than the gap without."], "caution": "Some of these results are doubtful; see the notes after them.", "structure": {"origin_choice": 2, "cell": {"a": 8.08, "c": 6.703}, "sites": [["Ca", "2a", 0.25, 0.25, 0], ["Al", "2c", 0.75, 0.25, 0], ["Al", "2d", 0.75, 0.25, 0.5], ["Te", "8m", 0.0725, 0.9275, 0.2474]], "relaxed_in": "r²SCAN+rVV10", "starting_structure": "a calculated one, made by putting other elements into a structure from the Materials Project or the Crystallography Open Database and relaxing it with the learned potential PET-OMat"}, "values": {"conductivity_W_per_m_K": 0.91, "conductivity_by_axis_W_per_m_K": {"a": 0.66, "b": 0.66, "c": 1.4}, "isotopically_pure_conductivity_W_per_m_K": 0.92, "conductivity_in_100_nm_grains_W_per_m_K": 0.76, "conductivity_by_axis_within_one_100_nm_grain_W_per_m_K": {"a": 0.54, "b": 0.54, "c": 1.2}, "frequency_below_which_heat_is_carried_in_100_nm_grains_cm-1": {"50%": 45, "90%": 304}, "percent_of_heat_by_the_lowest_three_branches_in_100_nm_grains": 56, "lattice_thermal_diffusivity_mm2_per_s": 0.7, "isochoric_heat_capacity_MJ_per_m3_K": 1.3, "heat_carriers": {"median_free_path_nm": 8.5, "median_speed_km_per_s": 1.9, "median_lifetime_ps": 4.2, "percent_of_heat_capacity_that_carries_half_the_heat": 1.3}, "heat_carriers_along_the_best_direction": {"median_speed_km_per_s": 1.6, "median_lifetime_ps": 3.6, "percent_of_heat_capacity_that_carries_half_the_heat": 1.2}, "heat_carriers_along_the_worst_direction": {"median_speed_km_per_s": 1.4, "median_lifetime_ps": 5.0, "percent_of_heat_capacity_that_carries_half_the_heat": 0.52}, "frequency_below_which_heat_is_carried_cm-1": {"50%": 38, "90%": 298}, "percent_of_heat_by_frequency_cm-1": {"0 to 50": 65, "50 to 100": 19, "100 to 150": 5, "150 to 200": 0, "200 to 250": 0, "250 to 300": 2, "300 to 350": 8, "over 350": 2}, "percent_of_heat_by_branch": {"1": 17, "2": 24, "3": 23, "4": 3, "5": 3, "6": 1, "7 to 42": 29}, "modes_that_carry_the_most_heat": [{"branch": 3, "at": "q = (0, 0, 1/9)", "equivalent_wavevectors": 2, "frequency_cm-1": 24, "speed_km_per_s": 4.2, "lifetime_ps": 40, "percent_of_heat": 5.1}, {"branch": 2, "at": "q = (1/9, 0, 0)", "equivalent_wavevectors": 4, "frequency_cm-1": 10, "speed_km_per_s": 2.1, "lifetime_ps": 82, "percent_of_heat": 4.0}, {"branch": 3, "at": "q = (1/9, 0, 1/9)", "equivalent_wavevectors": 8, "frequency_cm-1": 27, "speed_km_per_s": 3.8, "lifetime_ps": 9.2, "percent_of_heat": 3.0}, {"branch": 3, "at": "q = (1/9, 0, 0)", "equivalent_wavevectors": 4, "frequency_cm-1": 14, "speed_km_per_s": 2.9, "lifetime_ps": 23, "percent_of_heat": 2.2}, {"branch": 1, "at": "q = (1/9, 0, 1/9)", "equivalent_wavevectors": 8, "frequency_cm-1": 15, "speed_km_per_s": 2.1, "lifetime_ps": 22, "percent_of_heat": 2.1}, {"branch": 2, "at": "q = (1/9, 0, 1/9)", "equivalent_wavevectors": 8, "frequency_cm-1": 15, "speed_km_per_s": 2.1, "lifetime_ps": 22, "percent_of_heat": 2.1}, {"branch": 2, "at": "q = (1/9, 1/9, 1/9)", "equivalent_wavevectors": 8, "frequency_cm-1": 20, "speed_km_per_s": 2.2, "lifetime_ps": 20, "percent_of_heat": 1.9}, {"branch": 2, "at": "q = (1/9, 1/9, 0)", "equivalent_wavevectors": 4, "frequency_cm-1": 14, "speed_km_per_s": 2.1, "lifetime_ps": 39, "percent_of_heat": 1.7}], "heat_capacity_weighted_anharmonic_linewidth_percent_of_frequency": 5.6, "that_linewidth_without_four_phonon_scattering_percent": 3.4, "cubic_forces_at_classical_thermal_displacements_percent_of_harmonic": 25, "four_phonon_percent_of_heat_carrying_phonons_scattering": 20, "tunnelling_percent_of_conductivity": 15}, "ground_state": {"method": "r²SCAN+rVV10", "program": "dft", "energy_above_hull_meV_per_atom": 7, "magnetic_order": "none"}, "notes_on_the_results": {"notes": ["The conductivity would be 33% higher without four-phonon scattering, and 1% lower in the relaxation-time approximation.", "Our own correction for the longest sound waves, which phono3py's mesh samples poorly, gives 10% of the conductivity.", "The grains' walls are taken to scatter every phonon. The conductivity in grains includes 0.13 W/(m K) of tunnelling, which was calculated again with the walls' scattering added to the modes' widths. The values by axis within one grain include tunnelling.", "Tunnelling isn't calculated again for the mean values without four-phonon scattering and with one isotope of each element, but is held at 0.13 W/(m K).", "By the fitted force constants, the lowest optical mode at Γ is 47 cm⁻¹, moving the atoms mostly perpendicular to c, with 100% of its kinetic energy on Te; and the lowest mode of the waves that double the cell, at M, is 36 cm⁻¹, moving the atoms mostly perpendicular to c, with 90% of its kinetic energy on Te. Under 40 cm⁻¹ the fit can be off by tens of cm⁻¹, and can hide a weak instability. A mode can be low because its atoms are heavy, so these shares needn't show which atom is held most loosely.", "At 600 K its phonons are strongly damped. Heat then also shifts their frequencies, which is left out, and can change the value by a third or more.", "A separate calculation of its harmonic spectrum, by frozen waves, found no imaginary mode at its own wavevectors."]}, "run_times": {"this_property": ["Drawing of randomly displaced supercells: 1 s on 4 vCPUs (AMD EPYC).", "r²SCAN+rVV10 single point, 76 runs: from 8 s (42 atoms, 4 k-points) to 33 s (70 atoms, 2×2×2 k-mesh) on 16 vCPUs (AMD EPYC), summing to 20 min.", "r²SCAN DFPT permittivity and Born charges with their ground state (14 atoms, 36 k-points, further k-points of its own for the field's response): 37 s on 16 vCPUs (AMD EPYC).", "phono3py and FourPhonon, phonon Boltzmann transport with three-phonon scattering and randomly sampled four-phonon processes, after a fit of force constants to given forces (14 atoms, 729 three-phonon q-points): 4.5 min on 16 vCPUs (AMD EPYC).", "Together these used 6.8 vCPU-hours."]}}